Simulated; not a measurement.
{"formula": "VF4", "space_group": "P2_1/c", "property": "infrared spectrum", "method": {"name": "PBEsol+U (U = 2.4 eV on V), from the harmonic vibrations at Γ and the Born charges", "program": "dft", "known_error": "In our tests of r²SCAN on 200 measured infrared and Raman lines of 41 crystals, half of the frequencies were within 1.6% and nine in ten within 7%, soft ones worst, but no intensity was compared with a measurement; none of those tests was in PBEsol+U."}, "notes": ["By symmetry, the optical modes are 6Ag + 6Bg, seen in Raman spectra alone; and 8Au + 7Bu, seen in infrared spectra alone.", "The lines are at their harmonic, transverse frequencies. Stability away from Γ wasn't calculated. Only some are described one by one, mostly the strongest. Intensities are areas, averaged over directions and for a mole of the formula as it's written. A relative one has the largest as 100. Brackets give the direction of the field that is absorbed. Only the main shares of the kinetic energy are given. A line with no motion named may still stretch bonds.", "The remaining notes are on the crystal's structure and ground state.", "In our tests on five chlorides and bromides, the gap in r²SCAN with a U was up to 1.5 eV too narrow. We have tested no fluoride, whose gap may be several eV too narrow.", "r²SCAN+U+rVV10 can choose the wrong magnetic order, or give one to a crystal that really has none.", "A U can give moments to a compound with one d electron that really has none, as it does the metal SrVO₃, and VO₂, whose ions really pair."], "caution": "Some of these results are doubtful; see the notes after them.", "values": {"infrared_active_lines": 15, "strongest_line_cm-1": 454, "its_intensity_km_per_mol": 590, "total_intensity_km_per_mol": 2316, "highest_polar_longitudinal_frequency_cm-1": 859, "lines": [{"frequency_cm-1": 49, "symmetry": "Au (∥ b)", "relative_intensity": 29, "raman_active": false, "kinetic_energy": "F 79%, V 21%"}, {"frequency_cm-1": 54, "symmetry": "Bu (⊥ b)", "relative_intensity": 34, "raman_active": false, "kinetic_energy": "F 75%, V 25%"}, {"frequency_cm-1": 223, "symmetry": "Au (∥ b)", "relative_intensity": 11, "raman_active": false, "kinetic_energy": "F 87%"}, {"frequency_cm-1": 244, "symmetry": "Bu (⊥ b)", "relative_intensity": 21, "raman_active": false, "kinetic_energy": "F 73%, V 27%"}, {"frequency_cm-1": 265, "symmetry": "Au (∥ b)", "relative_intensity": 10, "raman_active": false, "kinetic_energy": "F 76%, V 24%"}, {"frequency_cm-1": 427, "symmetry": "Bu (⊥ b)", "relative_intensity": 4, "raman_active": false, "kinetic_energy": "V 74%, F 26%", "motion": "stretches V–F"}, {"frequency_cm-1": 454, "symmetry": "Bu (⊥ b)", "relative_intensity": 100, "raman_active": false, "kinetic_energy": "F 88%", "motion": "stretches V–F"}, {"frequency_cm-1": 457, "symmetry": "Au (∥ b)", "relative_intensity": 91, "raman_active": false, "kinetic_energy": "F 90%", "motion": "stretches V–F"}, {"frequency_cm-1": 765, "symmetry": "Au (∥ b)", "relative_intensity": 9, "raman_active": false, "kinetic_energy": "F 57%, V 43%", "motion": "stretches V–F"}, {"frequency_cm-1": 773, "symmetry": "Bu (⊥ b)", "relative_intensity": 79, "raman_active": false, "kinetic_energy": "F 56%, V 44%", "motion": "stretches V–F"}], "all_absorbing_lines_cm-1": [49, 54, 138, 147, 157, 223, 244, 265, 287, 419, 427, 454, 457, 765, 773], "their_relative_intensities": [29, 34, 1, 2, 2, 11, 21, 10, 1, 0, 4, 100, 91, 9, 79]}, "structure": {"cell": {"a": 5.205, "b": 4.931, "c": 5.333, "beta": 118.09}, "sites": [["V", "2a", 0, 0, 0], ["F", "4e", 0.1056, 0.1878, 0.3516], ["F", "4e", 0.3503, 0.6253, 0.6355]], "relaxed_in": "r²SCAN+U+rVV10 (U = 1 eV on V)", "starting_structure": "a measured one from the Crystallography Open Database"}, "ground_state": {"method": "r²SCAN+U+rVV10", "program": "dft", "energy_above_hull_meV_per_atom": 0, "magnetic_order": "antiferromagnetic"}, "notes_on_the_results": {"notes": ["Perturbation theory here doesn't take r²SCAN+U+rVV10 with spin, so the crystal was relaxed again in PBEsol+U, with a U of 2.4 eV on V. These results are for that crystal, and the structure that is given is the one from which it began. The new cell is 18.0% larger, and its gap on the k-mesh is 2.11 eV.", "The second strongest line, at 457 cm⁻¹, is 91% as strong as the strongest, so a small error could make them change places.", "The Born charges, as means over directions and each element's atoms, are 4.31 for V and −1.08 for F.", "The polar mode at 49 cm⁻¹ is so soft that a small error in the forces would move it far.", "In PBEsol+U the crystal relaxed again to an a axis 13% longer than the given structure's. So the given structure's own values may differ.", "The remaining notes are on the crystal's structure and ground state.", "Its volume ends 6% smaller than in the measured structure from which it began. The calculation leaves out thermal and zero-point expansion."]}, "run_times": {"this_property": ["PBEsol+U single point, 4 runs (10 atoms, spin-polarised): from 5 s (36 k-points, light settings) to 20 s (96 k-points) on 4 vCPUs (Intel Xeon), summing to 51 s.", "PBEsol+U search for the lowest filling of the orbitals, 2 runs (10 atoms, 3×3×3 k-mesh, spin-polarised, light settings): 3 to 7 s each on 4 vCPUs (Intel Xeon).", "PBEsol+U relaxation, stopped by an error (10 atoms, 96 k-points, spin-polarised, 30 steps): 1.9 min on 16 vCPUs (AMD EPYC).", "PBEsol+U relaxation, 2 runs (10 atoms, spin-polarised, 2 steps): 9 s (72 k-points) and 43 s (264 k-points) on 16 vCPUs (AMD EPYC).", "PBEsol+U single point with band energies, 2 runs (10 atoms, 264 k-points, spin-polarised): 19 s (bands at 83 k-points) and 26 s (bands at 204 k-points) on 16 vCPUs (Intel Xeon).", "PBEsol+U DFPT Γ-point phonons, permittivity and Born charges with their ground state (10 atoms, 120 k-points, 320-point k-mesh for the field's response in a reduced basis, spin-polarised): 5.0 min on 16 vCPUs (AMD EPYC).", "Together these used 2.3 vCPU-hours."]}}